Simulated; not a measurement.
{"formula": "BaNb8O14", "space_group": "Pbam", "property": "vacancy", "of": {"defect": "Ba vacancy", "charge": 0}, "method": {"name": "r²SCAN supercell, relaxed in a fixed cell", "program": "dft", "known_error": "In 25 pure metals the vacancy's energy was 0.3 eV from the measured one on average and up to 1.1 eV off, and five vacancies other than O's in compounds with a gap were 0.2 to 1.1 eV too low; no alloy or metallic compound was checked, and of magnetic compounds only two oxides, whose O vacancies were 0.3 and 0.9 eV too high."}, "notes": ["It is in a supercell of 92 atoms that repeats every 11.1 Å.", "In the compound the chemical potential of Ba is at most its element's, and wherever it is lower, the vacancy costs less by as much.", "Only the neutral defect was calculated, though in a crystal with a gap a charged one may cost less."], "caution": "Some of these results are doubtful; see the notes after them.", "structure": {"cell": {"a": 9.379, "b": 10.283, "c": 5.956}, "sites": [["Ba", "2a", 0, 0, 0], ["Nb", "4g", 0.119, 0.3351, 0], ["Nb", "4h", 0.1185, 0.8368, 0.5], ["Nb", "8i", 0.1238, 0.5763, 0.2311], ["O", "2b", 0, 0, 0.5], ["O", "2d", 0, 0.5, 0.5], ["O", "4g", 0.2431, 0.1554, 0], ["O", "4h", 0.2305, 0.6789, 0.5], ["O", "8i", 0.0063, 0.7534, 0.2477], ["O", "8i", 0.2435, 0.9127, 0.2508]], "relaxed_in": "r²SCAN", "starting_structure": "a calculated one from the Materials Project"}, "values": {"formation_energy_with_its_atom_put_in_its_element_eV": 5.45, "the_same_with_no_atom_moved_eV": 6.5, "element_as": "bcc Ba (space group Im-3m)", "change_of_net_moment_muB": 1.9}, "ground_state": {"method": "r²SCAN", "program": "dft", "energy_above_hull_meV_per_atom": 0, "magnetic_order": "none"}, "notes_on_the_results": {"notes": ["Relaxing moves the nearest atoms: 12 O by 0.02 to 0.13 Å outwards.", "The crystal's gap in r²SCAN is 0.33 eV, and the vacancy leaves 2.0 empty states in it, about 0.2 eV above the valence band.", "Many real oxides, nitrides and halides trap a hole on one or two anions beside a cation's vacancy, and a functional without exact exchange tends to spread it. So such a vacancy's empty levels may lie much deeper in the gap, and nothing here shows that it is a shallow acceptor.", "A learned potential (PET-OMat) gave DFT its first guess, and found no other low minimum by pushing the atoms around this vacancy. Four further starting structures for DFT had a new bond between two of the vacancy's anions. One of those gave the lowest form, though those anions moved apart again. Also relaxed: the same site from its first guess, 0.03 eV higher (its largest move is O's 0.13 Å).", "The remaining notes are on the crystal's structure and ground state.", "In r²SCAN, a gap as narrow as this crystal's is often half the real one, or less."]}, "run_times": {"this_property": ["The learned potential PET-OMat, relaxations of a supercell with a vacancy (91 atoms, 1 defect position): 99 s on 16 vCPUs (AMD EPYC).", "r²SCAN relaxation in a fixed cell, 11 runs (2×2×2 k-mesh): from 47 s (91 atoms, 7 steps) to 2.8 min (91 atoms, spin-polarised, 8 steps) on 16 vCPUs (AMD EPYC), summing to 20 min.", "r²SCAN single point, 16 runs (91 atoms, spin-polarised): from 51 s (2×2×2 k-mesh) to 9.2 min (32 k-points) on 16 vCPUs (AMD EPYC), summing to 36 min.", "r²SCAN single point (46 atoms, 16 k-points): 33 s on 4 vCPUs (AMD EPYC).", "Together these used 16 vCPU-hours.", "Its runs, timed or not, include those on the perfect crystal, but not any shared ones behind its element's energy."]}}